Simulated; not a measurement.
{"formula": "FeNi6Pd2", "space_group": "C2/m", "property": "Bader charges", "method": {"name": "r²SCAN, with Bader's analysis of the density", "program": "our DFT code", "known_error": "In our tests on over 100 crystals, our DFT code's and VASP's mean charges of an element differed by 0.01 e in the median, and by about 0.3 e at most, in perchlorates, where our DFT code's match a calculation with all the electrons."}, "notes": ["A Bader charge is not an oxidation state: in a salt it's usually smaller, and in an alloy it also counts how the atoms share the space.", "Our own script averages the atoms' charges, and gives any maximum of the density on a bond between two like atoms of a non-metal or metalloid to those atoms.", "Electrons between the atoms, as in an electride, count as an atom's unless the density has a maximum there.", "The remaining notes are on the crystal's structure and ground state.", "r²SCAN puts the magnetic metals Cr, Fe and Co too low in energy beside many of their compounds, so one that has been made can seem unstable, most of all where that element is among its competing phases.", "r²SCAN can give a metal moments that are too large, or that the real one lacks, and can choose the wrong order."], "structure": {"cell": {"a": 10.858, "b": 3.58, "c": 5.737, "beta": 108.4}, "sites": [["Fe", "2a", 0, 0, 0], ["Ni", "4i", 0.1202, 0, 0.6824], ["Ni", "4i", 0.2254, 0, 0.3254], ["Ni", "4i", 0.3305, 0, 0.0012], ["Pd", "4i", 0.4425, 0, 0.6697]], "relaxed_in": "r²SCAN", "starting_structure": "a calculated one from the Alexandria database"}, "values": {"mean_charges_e": {"Fe": 0.66, "Ni": 0.04, "Pd": -0.44}, "mean_basin_volumes_Å3": {"Fe": 10.1, "Ni": 11.0, "Pd": 15.0}}, "ground_state": {"method": "r²SCAN", "program": "our DFT code", "energy_above_hull_meV_per_atom": 50, "magnetic_order": "ferromagnetic"}, "run_times": {"this_property": ["Our DFT code, r²SCAN single point with Bader charges (9 atoms, 972 k-points, spin-polarised): 1.7 min on 16 vCPUs (AMD EPYC)."]}}